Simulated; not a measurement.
{"formula": "CuAuIn2S4", "space_group": "Fmm2", "property": "Bader charges", "method": {"name": "r²SCAN, with Bader's analysis of the density", "program": "our DFT code", "known_error": "In our tests on over 100 crystals, our DFT code's and VASP's mean charges of an element differed by 0.01 e in the median, and by about 0.3 e at most, in perchlorates, where our DFT code's match a calculation with all the electrons."}, "notes": ["Sites are numbered by element in the order of the structure's list, and are given only where an element's atoms differ by 0.05 e or more.", "A Bader charge is not an oxidation state: in a salt it's usually smaller, and in an alloy it also counts how the atoms share the space.", "Our own script averages the atoms' charges, and gives any maximum of the density on a bond between two like atoms of a non-metal or metalloid to those atoms.", "The values leave out spin–orbit coupling.", "The remaining notes are on the crystal's structure and ground state.", "r²SCAN puts Cu's and Ag's filled d levels too high, so such a compound's gap is typically 0.6 to 1.1 eV too narrow, and can close."], "values": {"mean_charges_e": {"Cu": 0.54, "Au": 0.09, "In": 1.32, "S": -0.82}, "charges_of_unlike_sites_e": {"S1": -0.88, "S2": -0.76}, "mean_basin_volumes_Å3": {"Cu": 14.4, "Au": 25.7, "In": 18.6, "S": 26.3}}, "structure": {"cell": {"a": 7.994, "b": 7.987, "c": 11.441}, "sites": [["Cu", "4a", 0, 0, 0], ["Au", "4a", 0, 0, 0.4008], ["In", "8b", 0.25, 0.25, 0.2263], ["S", "8c", 0, 0.2469, 0.0972], ["S", "8d", 0.2151, 0, 0.8612]], "relaxed_in": "r²SCAN", "starting_structure": "a calculated one from the Alexandria database"}, "ground_state": {"method": "r²SCAN", "program": "our DFT code", "energy_above_hull_meV_per_atom": 51, "magnetic_order": "none"}, "run_times": {"this_property": ["Our DFT code, r²SCAN single point with Bader charges (8 atoms, 200 k-points): 23 s on 4 vCPUs (AMD EPYC)."]}}